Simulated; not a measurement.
{"formula": "Ir5ZnIn2B2", "space_group": "P4/mbm", "property": "vacancy", "of": {"defect": "In vacancy", "charge": 0}, "method": {"name": "r²SCAN supercell, relaxed in a fixed cell", "program": "dft", "known_error": "In 25 pure metals the vacancy's energy was 0.3 eV from the measured one on average and up to 1.1 eV off; no alloy or metallic compound was checked, and of magnetic compounds only two oxides, whose O vacancies were 0.3 and 0.9 eV too high."}, "notes": ["It is in a supercell of 80 atoms that repeats every 11.2 Å.", "In the compound the chemical potential of In is at most its element's, and wherever it is lower, the vacancy costs less by as much.", "The values leave out spin–orbit coupling."], "caution": "Some of these results are doubtful; see the notes after them.", "values": {"formation_energy_with_its_atom_put_in_its_element_eV": 0.09, "the_same_with_no_atom_moved_eV": 0.95, "element_as": "tetragonal In (space group I4/mmm)", "change_of_net_moment_muB": 0.0}, "structure": {"cell": {"a": 9.559, "c": 2.957}, "sites": [["Ir", "2c", 0, 0.5, 0.5], ["Ir", "8j", 0.0705, 0.2166, 0.5], ["Zn", "2a", 0, 0, 0], ["In", "4g", 0.1779, 0.6779, 0], ["B", "4g", 0.3736, 0.8736, 0]], "relaxed_in": "r²SCAN", "starting_structure": "a calculated one from the Alexandria database"}, "ground_state": {"method": "r²SCAN", "program": "dft", "energy_above_hull_meV_per_atom": 58, "magnetic_order": "none"}, "notes_on_the_results": {"notes": ["The energy with no atom moved is rough, since it adds the gain by relaxing as found on the relaxation's coarser k-points.", "Relaxing moves the nearest atoms: 3 B by 0.10 to 0.85 Å inwards; 10 Ir by 0.02 Å outwards on average; 2 In by 0.24 Å inwards. The distances that shorten by 0.4 Å or more, to under 3.6 Å, are 2 B–In from 3.97 to 3.26 Å.", "The defect shifts the Fermi level of so small a cell, so the energy can lie 0.5 eV above a lone defect's.", "The final run's finer k-points lowered the vacancy's energy by 0.14 eV, which is included. One B lies 6.7 Å away, about as far as the supercell reaches, yet its bond to one Ir, which is 4.6 Å from the defect, goes from 2.26 to 2.15 Å. So the distortion may be that of the defect and its copies together, and a lone one's may differ. A learned potential (PET-OMat) gave DFT its first guess, and found no other low minimum by pushing the atoms around this vacancy. From the undistorted crystal, DFT reached the same energy."]}, "run_times": {"this_property": ["The learned potential PET-OMat, relaxations of a supercell with a vacancy (79 atoms, 1 defect position): 49 s on 16 vCPUs (AMD EPYC).", "r²SCAN relaxation in a fixed cell, 3 runs (3×3×3 k-mesh): from 2.0 min (79 atoms, 5 steps) to 3.6 min (79 atoms, 8 steps) on 16 vCPUs (Intel Xeon), summing to 8.1 min.", "r²SCAN single point, 8 runs: from 23 s (20 atoms, 500 k-points) to 7.8 min (80 atoms, 5×5×5 k-mesh) on 16 vCPUs (Intel Xeon), summing to 26 min.", "r²SCAN single point (20 atoms, 108 k-points): 20 s on 4 vCPUs (Intel Xeon).", "Together these used 9.5 vCPU-hours.", "Its runs, timed or not, include those on the perfect crystal, but not any shared ones behind its element's energy."]}}